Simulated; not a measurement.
{"formula": "Cu4GeP10", "space_group": "R3m", "property": "spin–orbit splittings at the band edges", "method": {"name": "r²SCAN with spin–orbit coupling", "program": "dft", "known_error": "In our tests on 11 semiconductors with no atom heavier than tellurium, r²SCAN's split-off energies were typically 5% under the measured ones (in Carrier and Wei, arXiv:cond-mat/0403409), while its gaps are usually too narrow, and its spin splittings have had only one test against measurement (Sakano et al., arXiv:1205.3005)."}, "notes": ["The bands, and so the gap, were made self-consistent with spin–orbit coupling, with no atom moved.", "Coordinates of k are in the reciprocal axes of the conventional cell."], "caution": "Some of these results are doubtful; see the notes after them.", "values": {"r²SCAN_gap_without_the_coupling_eV": 0.24, "r²SCAN_gap_with_the_coupling_eV": 0.24, "valence_top_at": "Γ", "conduction_bottom_at": "zone-boundary point k = (0, 0, 1.5)", "valence_spin_splitting_meV": 0, "valence_spin_splitting_coefficient_α_eV_Å": "under 0.05", "conduction_spin_splitting_meV": 0, "conduction_spin_splitting_coefficient_α_eV_Å": 0.06}, "structure": {"cell": {"a": 7.232, "c": 17.896}, "sites": [["Cu", "3a", 0, 0, 0], ["Cu", "9b", 0.1588, 0.8412, 0.2094], ["Ge", "3a", 0, 0, 0.4124], ["P", "3a", 0, 0, 0.8737], ["P", "9b", 0.1629, 0.8371, 0.8326], ["P", "9b", 0.1657, 0.8343, 0.711], ["P", "9b", 0.1704, 0.8296, 0.3331]], "relaxed_in": "r²SCAN", "starting_structure": "a guess, made by putting other elements into another crystal's structure, and relaxing or resizing it with learned potentials"}, "ground_state": {"method": "r²SCAN", "program": "dft", "energy_above_hull_meV_per_atom": 24, "magnetic_order": "none"}, "notes_on_the_results": {"notes": ["r²SCAN's gap with the coupling, 0.24 eV, is well under HSE06's with spin–orbit coupling, 0.71, which can make the spin splittings many times too large.", "Without the coupling, neither edge is a threefold level that lies clear of the other bands, so no split-off energy is given.", "Spins at the valence edge: the band's two branches lie within 1 meV of each other. Near Γ they have no splitting that is linear in k, or one with a coefficient under 0.05 eV Å. The fit gives about 0.042, which is too small to be resolved here.", "Spins at the conduction edge: the band's two branches lie within 1 meV of each other. Near the zone-boundary point k = (0, 0, 1.5) they part by 2αk, with a linear coefficient α of 0.06 eV Å across [0 0 1] and next to nothing along it. The spins circle round the point at right angles to k, in Rashba's pattern. Their component along any one axis makes up at most 50% of their squared length, with each direction of k weighted by its splitting squared. Rashba's pattern makes up 100% of the spins' squared length, with the same weights.", "The remaining notes are on the crystal's structure and ground state.", "In r²SCAN, a gap as narrow as this crystal's is often half the real one, or less."]}, "run_times": {"this_property": ["r²SCAN+SOC single point with band energies (15 atoms, 4×4×4 k-mesh, with a search for the band edges over many further k-points): 39 s on 16 vCPUs (AMD EPYC)."]}}